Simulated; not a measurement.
{"formula": "Cs3BaSr2Br9", "space_group": "P-3m1", "property": "effective masses", "method": {"name": "r²SCAN+rVV10 without spin–orbit coupling or phonons, as the bare bands' conductivity masses, averaged over each edge's carriers at 300 K", "program": "The DFT code and BoltzTraP2 26.3.1", "known_error": "In our tests against HSE06 with spin–orbit coupling, r²SCAN's mean masses were 8% off for the electrons of 12 semiconductors and 13% off for the holes of nine, which were mostly too light."}, "notes": ["A carrier's mass is the harmonic mean over directions.", "The distance to the next band is the least at one k-point, among the states within 0.1 eV of the edge.", "Spin–orbit coupling splits a degenerate valence top, and can make the holes' density-of-states mass lighter.", "The remaining notes are on the crystal's structure and ground state.", "The gap of a halide in r²SCAN+rVV10 is typically 25 to 35% too narrow, by our tests."], "values": {"electron_mass_mₑ": 0.41, "electron_masses_by_direction_mₑ": {"in the ab plane": 0.43, "along c": 0.39}, "electron_density_of_states_mass_mₑ": 0.41, "effective_density_of_conduction_states_at_300_K_per_cm3": 6.5e+18, "conduction_bottom_at": "Γ", "distance_to_the_next_conduction_band_eV": 0.69, "hole_mass_mₑ": 2.6, "hole_masses_by_direction_mₑ": {"in the ab plane": 2.3, "along c": 3.4}, "hole_density_of_states_mass_mₑ": 7.6, "effective_density_of_valence_states_at_300_K_per_cm3": 5.2e+20, "valence_top_at": "A", "distance_to_the_next_valence_band_eV": 0.0}, "structure": {"cell": {"a": 8.376, "c": 10.796}, "sites": [["Cs", "1a", 0, 0, 0], ["Cs", "2d", "1/3", "2/3", 0.281], ["Ba", "1b", 0, 0, 0.5], ["Sr", "2d", "1/3", "2/3", 0.8369], ["Br", "3e", 0.5, 0, 0], ["Br", "6i", 0.1634, 0.8366, 0.6881]], "relaxed_in": "r²SCAN+rVV10", "starting_structure": "a calculated one from the Alexandria database"}, "ground_state": {"method": "r²SCAN+rVV10", "program": "dft", "energy_above_hull_meV_per_atom": 75, "magnetic_order": "none"}, "notes_on_the_results": {"notes": ["Two bands meet at the valence top, to within 5 meV."]}, "run_times": {"this_property": ["r²SCAN+rVV10 single point with band energies, 5 runs (15 atoms, 18 k-points): from 15 s (bands at 17 k-points) to 57 s (bands at 320 k-points) on 16 vCPUs (Intel Xeon), summing to 2.3 min.", "BoltzTraP2, band interpolation and Boltzmann transport (15 atoms, 11 bands, 302 irreducible k-points): 4 s on 4 vCPUs (Intel Xeon).", "Together these used 37 vCPU-minutes."]}}